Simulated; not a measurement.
{"formula": "EuWO4", "space_group": "I4_1/a", "property": "the electronic and static permittivities, Born charges and optical vibrations at Γ", "method": {"name": "the dielectric response, starting from the crystal as relaxed in LDA", "program": "our DFT code", "run_in": "LDA", "as_run": ["Our DFT code calculated the response to a field and the vibrations at Γ by perturbation theory in LDA, for the relaxed crystal, in its magnetic order."], "by_quantity": ["birefringence: LDA, of the electrons alone, at long wavelengths; in size", "refractive index: LDA, of the electrons alone, at long wavelengths"], "in_general": "Perturbation theory gives the electronic permittivity and, except in most magnets, the Born charges. Where it can't take the ground state's functional, another stands in. Harmonic vibrations give the ions' part. Against measurements, r²SCAN's electronic permittivity was typically 5% off (HSE06's 2%), at worst 31% high or 66% low, and the top frequency 3%. Across 120 crystals, r²SCAN's static permittivity was typically 4% off below 20, and 21% above. Our DFT code gives the electrons' response and force constants. A repeat uses VASP. Our own scripts take slopes where runs give only forces or Berry phases, impose symmetry and sum rules, find the modes, and apply Gonze and Lee's formulas.", "caveats": ["In our tests r²SCAN's ε∞ was 7% above measurement in GaAs, but 29% in Cu₂O, whose band edge has d states."]}, "notes": ["Our DFT code calculated the response to a field and the vibrations at Γ by perturbation theory in LDA, for the relaxed crystal, in its magnetic order."], "caution": "Some of these results are doubtful; see the notes after them.", "structure": {"origin_choice": 2, "cell": {"a": 5.262, "c": 11.286}, "sites": [["Eu", "4a", 0, 0.25, 0.125], ["W", "4b", 0, 0.25, 0.625], ["O", "16f", 0.1595, 0.011, 0.7116]], "relaxed_in": "LDA", "starting_structure": "a calculated one from the Open Quantum Materials Database"}, "values": {"electronic_permittivity": 17.3, "static_permittivity": 24.0, "refractive_index": 4.159, "birefringence": 0.678, "lowest_optical_vibration_at_Γ_in_cm⁻¹": 58, "highest_vibration_at_Γ_without_the_longitudinal_shift_in_cm⁻¹": 826, "highest_vibration_at_Γ_with_the_longitudinal_shift_in_cm⁻¹": 826}, "notes_on_the_results": {"notes": ["Electronic permittivity ε∞, with the ions held: 19.12 in the plane of a and b and 13.65 along c, with a mean of 17.30. Well below the gap and above the vibrations, the mean gives a refractive index of 4.159, and the birefringence is 0.678, with the lower index for a field along c. In LDA, whose gaps are usually too narrow, the least direct gap is only 0.32 eV, so the index and the figures that follow from it may be too large. In our tests r²SCAN's ε∞ was 7% above measurement in GaAs, but 29% in Cu₂O, whose band edge has d states.", "Born charges in e, as means over directions: Eu +2.28, W +5.04, O −1.83 (principal values −3.34, −1.15 and −1.00).", "Static permittivity, with the ions free and the cell held: 26.5 in the plane of a and b and 19.0 along c, with a mean of 24.0. Of the 6.68 that the ions add to the mean, 2.88 comes from the vibration at 113 cm⁻¹ (kinetic energy 94% O), 1.42 from that at 191 cm⁻¹ (88% O and 11% Eu) and 0.84 from that at 759 cm⁻¹ (88% O and 12% W). The polar vibrations' mean frequency, weighted by what each adds and taken over inverse squares, is 149 cm⁻¹.", "Optical vibrations at Γ, without the longitudinal shift, run from 58 to 826 cm⁻¹, and number 33. The lowest one's kinetic energy is 77% W and 14% O, and the highest one's 100% O. With the field that a long polar wave brings, the polar vibrations reach 784 cm⁻¹ at most, so the highest frequency is still the 826 of one that isn't polar."], "on_the_method": {"caveats": ["In LDA, whose gaps are usually too narrow, the least direct gap is only 0.32 eV, so the index and the figures that follow from it may be too large."]}}, "run_times": {"this_calculation": ["Our DFT code, LDA DFPT Γ-point phonons, permittivity and Born charges with their ground state (12 atoms, 245 k-points, 384-point k-mesh for the field's response in a reduced basis, spin-polarised): 6.5 min on 16 vCPUs (AMD EPYC)."]}}